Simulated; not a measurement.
{"formula": "Tl3In3VBr8", "space_group": "R-3m", "property": "magnetic ordering temperature, exchange couplings and magnons", "method": {"name": "r²SCAN+U+rVV10 (U = 1 eV on V) fit to collinear orders' energies, with a classical Monte Carlo", "program": "The DFT code and UppASD 6.0.2", "known_error": "On oxides and fluorides with a U it was mostly too low, and came within a quarter of the measured ordering temperature for 7 of 9 in our first test but only 1 of 11 in a second, where it gave 0.1 to 2 times the measured one, and it was far too high for a ferromagnetic iodide."}, "notes": ["These values belong to the calculated collinear order, which may well not be the real one, and another order would have others.", "The couplings are from the energies of collinear orders, with the relaxed crystal held. 6 runs were made, in cells of up to 30 atoms. The k-meshes have 8 to 16 points.", "The Curie–Weiss temperature is much rougher than an ordering temperature, and can have the wrong sign where couplings compete.", "With the same couplings, quantum spins S would have mean-field and Curie–Weiss temperatures (S + 1)/S times as large as these classical ones.", "With a U the couplings and magnons may still be too strong. Classical spins order too low, which can hide that in the temperature.", "The values leave out spin–orbit coupling.", "The remaining notes are on the crystal's structure and ground state.", "In our tests on five chlorides and bromides, the gap in r²SCAN with a U was up to 1.5 eV too narrow.", "With spin–orbit coupling a gap in r²SCAN+U+rVV10 is usually too narrow, so it needn't be nearer the real one than the gap without.", "r²SCAN+U+rVV10 can choose the wrong magnetic order, or give one to a crystal that really has none."], "caution": "Some of these results are doubtful; see the notes after them.", "structure": {"cell": {"a": 9.18, "c": 22.548}, "sites": [["Tl", "9d", 0.5, 0, 0.5], ["In", "9e", 0.5, 0, 0], ["V", "3a", 0, 0, 0], ["Br", "6c", 0, 0, 0.2509], ["Br", "18h", 0.1389, 0.8611, 0.0688]], "relaxed_in": "r²SCAN+U+rVV10 (U = 1 eV on V)", "starting_structure": "a calculated one from the Alexandria database"}, "values": {"neel_temperature_K": null}, "ground_state": {"method": "r²SCAN+U+rVV10", "program": "dft", "energy_above_hull_meV_per_atom": 78, "magnetic_order": "antiferromagnetic", "kind_of_order_is_decided_in_this_method": false}, "notes_on_the_results": {"notes": ["The fit is too poor for any of the figures below to be given as a value. Such a misfit comes from couplings of more than two spins, from orbitals that are filled differently in different orders, or from longer couplings than could be fitted.", "They are fitted to E = −Σ J e·e over pairs of unit vectors, so a positive J favours parallel spins. There are 2 couplings, out to 9.2 Å, which take in those of longer bonds. The fit misses the energies by 0.06 meV per spin, where those energies span 0.62 meV per spin. The spins are V 3.0 μB, by the orders' net moments.", "The chief couplings in meV, each with the first atom's number of such neighbours and how their spins lie: V–V −0.08 (6 at 9.18 Å, 67% opposed), −0.08 (6 at 9.20 Å, 33% opposed).", "All of one atom's couplings add up to: V 0.00 meV. In such a sum each counts as positive where it favours this order. In the model, parallel spins lie 0.46 meV per spin above this order, with the structure held.", "Cooled in UppASD, the model ends in a spiral or canted state, 0.16 meV per spin below this order. In that state the V–V pairs at 9.20 Å that are parallel in this order have a mean cosine of −0.57, and the V–V pairs at 9.20 Å that are opposed in this order have a mean cosine of +0.14.", "In a classical Monte Carlo (UppASD) the cooled state orders at 0.41 K, against 1.2 K in mean field. That state isn't the collinear order that was calculated. In one direction its order has next to no stiffness, since its layers or chains are hardly coupled or since couplings cancel, and a lone layer or chain of such spins never quite orders. So the Monte Carlo's figure is only an estimate: the temperature at which the order spreads across the finite sample that was simulated, or across one of its layers. Whether and where the real crystal orders would depend on its anisotropy and on quantum fluctuations, which are left out. The Curie–Weiss temperature is −3.6 K for these classical spins.", "The remaining notes are on the crystal's structure and ground state.", "The magnetic order is undecided, since the lowest states are too close to rank with confidence. The spins lie 9.2 Å or more apart and hardly couple, so they would be paramagnetic at all but the lowest temperatures.", "The gap depends on the order: in r²SCAN+U+rVV10 and on the same k-points, another state, with a net moment of 3.0 μB per formula unit, has a gap that is 0.18 eV narrower.", "The ground state's band edges weren't searched for again with spin–orbit coupling, so its gap with that may be too wide."]}, "run_times": {"this_property": ["r²SCAN+U+rVV10 single point, 6 runs (30 atoms, spin-polarised): from 13 s (16 k-points) to 23 s (15 k-points) on 16 vCPUs, summing to 1.7 min.", "UppASD, classical Heisenberg Monte Carlo temperature scan with the model's ground state (2 spins and 12 couplings per cell, supercells of some thousands of spins): 1.9 min on 16 vCPUs (Intel Xeon).", "Together these used 57 vCPU-minutes."]}}